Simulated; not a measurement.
{"formula": "Sr2RhZn", "space_group": "R3m", "property": "one free layer's structure and bands, and the energy to peel it off the crystal", "method": {"name": "r²SCAN+rVV10", "program": "dft", "known_error": "Layers with moments or a Hubbard U are all but untested against measurement, and in our tests of r²SCAN+rVV10 on others its exfoliation energies lay within the wide scatter of measurements for three crystals and 35% under the one measurement for a fourth, and of gapless layers only graphene has been compared, whose work function it put 0.3 eV too low."}, "notes": ["Those differ slightly, which adds to the error of any difference between the runs, and can by itself fail a check.", "The layer's values leave out spin–orbit coupling.", "r²SCAN can give a metal moments that the real one lacks, so the layer's may be false, and so may the bands that it has with them.", "The layer was relaxed with about 14 Å of vacuum between its images, keeping its symmetry, and wasn't tested for distortions or unstable vibrations. Its cell is converged to about 0.3% by its stress, with any steps made between relaxations in fixed cells.", "The space group and the ground state are the bulk crystal's, as are the sizes of the errors in the later notes, though their warnings about the method hold for the layer too."], "caution": "Some of these results are doubtful; see the notes after them.", "structure": {"free_layer": {"layer_group_in_its_standard_setting": "p-6m2", "cell": {"a": 4.354, "b": 4.354, "gamma": 120.0}, "columns": ["element", "x", "y", "height_Å"], "atoms": [["Sr", 0.0, 0.0, -1.946], ["Sr", 0.0, 0.0, 1.946], ["Rh", 0.3333, 0.6667, 0.0], ["Zn", 0.6667, 0.3333, 0.0]], "relaxed_in": "r²SCAN+rVV10"}, "bulk_crystal": {"cell": {"a": 4.315, "c": 23.708}, "sites": [["Sr", "3a", 0, 0, 0], ["Sr", "3a", 0, 0, 0.1697], ["Rh", "3a", 0, 0, 0.4179], ["Zn", "3a", 0, 0, 0.7516]], "relaxed_in": "r²SCAN+rVV10", "starting_structure": "a calculated one from the Alexandria database"}}, "values": {"exfoliation_energy_meV_per_Å2": 40.0, "exfoliation_energy_meV_per_atom": 161, "layer_band_gap_eV": 0.0, "layer_states_at_fermi_level_per_eV_per_atom": 0.42, "layer_work_function_eV": 2.76, "layer_magnetic_order": "ferromagnetic", "layer_net_moment_μB_per_formula_unit": 0.44, "layer_thickness_between_outermost_nuclei_Å": 3.89, "layer_strain_when_freed_percent": 0.9, "layer_spacing_in_the_crystal_Å": 7.9, "shortest_contact_between_layers_Å": 4.61}, "ground_state": {"method": "r²SCAN+rVV10", "program": "dft", "energy_above_hull_meV_per_atom": 0, "magnetic_order": "none"}, "notes_on_the_results": {"notes": ["Unlike the crystal, the free layer has moments, from a start with parallel spins, which alone was tried.", "The shortest contact between the crystal's layers is Sr–Sr, which may be partly a chemical bond, unlike those in the van der Waals crystals of our tests."]}, "run_times": {"this_property": ["r²SCAN+rVV10 single point (4 atoms, 1,521 k-points): 68 s on 4 vCPUs (AMD EPYC).", "r²SCAN+rVV10 single point (4 atoms, 1,521 k-points): 26 s on 16 vCPUs (AMD EPYC).", "r²SCAN+rVV10 single point, 4 runs (4 atoms, 169 k-points, cell with vacuum): from 19 s to 83 s (spin-polarised) on 4 vCPUs (AMD EPYC), summing to 3.8 min.", "r²SCAN+rVV10 relaxation in a fixed cell, 3 runs (4 atoms, 169 k-points, spin-polarised, cell with vacuum): from 45 s (3 steps) to 55 s (4 steps) on 16 vCPUs (AMD EPYC), summing to 2.5 min.", "r²SCAN+rVV10 single point with band energies (4 atoms, 169 k-points, bands at 90 k-points, spin-polarised, cell with vacuum): 40 s on 16 vCPUs (AMD EPYC).", "Together these used 78 vCPU-minutes."]}}